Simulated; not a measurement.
{"formula": "C16H12N2O8Zn", "space_group": "Fdd2", "property": "spin–orbit splittings at the band edges", "method": {"name": "r²SCAN with spin–orbit coupling", "program": "dft", "known_error": "In our tests on 11 semiconductors with no atom heavier than tellurium, r²SCAN's split-off energies were typically 5% under the measured ones (in Carrier and Wei, arXiv:cond-mat/0403409), while its gaps are usually too narrow, and its spin splittings have had only one test against measurement (Sakano et al., arXiv:1205.3005)."}, "notes": ["The bands, and so the gap, were made self-consistent with spin–orbit coupling, with no atom moved.", "Coordinates of k are in the reciprocal axes of the conventional cell.", "The remaining notes are on the crystal's structure and ground state.", "The gap in r²SCAN+rVV10 is typically 20 to 30% too narrow, by our tests."], "structure": {"cell": {"a": 12.28, "b": 34.5, "c": 7.14}, "sites": [["N", "16b", 0.0591, 0.1738, 0.0018], ["H", "16b", -0.0035, 0.2685, 0.4813], ["H", "16b", 0.0047, 0.2111, 0.211], ["H", "16b", 0.0391, 0.1515, 0.2687], ["H", "16b", 0.0765, 0.069, 0.8217], ["H", "16b", 0.0879, 0.125, 0.6005], ["H", "16b", 0.1289, 0.2256, 0.1019], ["Zn", "8a", 0, 0, 0.3109], ["C", "16b", 0.0481, 0.2134, 0.0792], ["C", "16b", 0.0536, 0.074, 0.2046], ["C", "16b", 0.0513, 0.144, 0.1229], ["C", "16b", 0.0585, 0.106, 0.0623], ["C", "16b", 0.0715, 0.0986, 0.8718], ["C", "16b", 0.0736, 0.1672, 0.8162], ["C", "16b", 0.079, 0.1295, 0.7496], ["C", "16b", 0.0895, 0.1999, 0.6778], ["O", "16b", 0.0464, 0.0399, 0.1346], ["O", "16b", 0.0531, 0.1949, 0.5188], ["O", "16b", 0.0581, 0.0822, 0.373], ["O", "16b", 0.1048, 0.4784, 0.9877]], "relaxed_in": "r²SCAN+rVV10", "starting_structure": "a measured one from the Crystallography Open Database"}, "values": {"r²SCAN_gap_without_the_coupling_eV": 3.0, "r²SCAN_gap_with_the_coupling_eV": 3.0, "valence_top_at": "near k = (0.33, 1, 0.5)", "conduction_bottom_at": "Γ", "valence_spin_splitting_meV": 1, "conduction_spin_splitting_meV": 0, "conduction_spin_splitting_coefficient_α_eV_Å": "under 0.05"}, "ground_state": {"method": "r²SCAN+rVV10", "program": "dft", "energy_above_hull_meV_per_atom": 218, "magnetic_order": "none"}, "notes_on_the_results": {"notes": ["Without the coupling, neither edge is a threefold level that lies clear of the other bands, so no split-off energy is given.", "Spins at the valence edge: the band's two branches lie within 1 meV of each other. The edge lies 0.125 Å⁻¹ from the zone-boundary point k = (0.5, 0.5, 0.5), where time reversal makes them meet, and 1.2 meV higher than the band there. That is more than the splitting, so the edge has been moved by something else, and no linear coefficient describes it.", "Spins at the conduction edge: the band's two branches lie within 1 meV of each other. Near Γ they have no splitting that is linear in k, or one with a coefficient under 0.05 eV Å."]}, "run_times": {"this_property": ["r²SCAN single point, 2 runs (78 atoms): 11 s (15 k-points) and 25 s (64 k-points) on 16 vCPUs (AMD EPYC).", "r²SCAN single point with band energies, 2 runs (78 atoms, 15 k-points): 18 s (bands at 13 k-points) and 21 s (bands at 22 k-points) on 16 vCPUs (AMD EPYC).", "r²SCAN+SOC single point with band energies (78 atoms, 15 k-points, with a search for the band edges over many further k-points): 3.4 min on 16 vCPUs (AMD EPYC).", "Together these used 75 vCPU-minutes."]}}